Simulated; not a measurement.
{"formula": "LuY3O6", "space_group": "C2", "property": "point defect", "of": {"defect": "interstitial H"}, "method": {"name": "HSE06 supercell at one k-point, with the atoms held where r²SCAN left them after a search in PBEsol, and corrected for its size", "program": "VASP 6.6.1, with our DFT code for the band gap and the permittivities, and pydefect 0.10.1 for the correction", "known_error": "Hydrogen's levels were 0.09 eV from measured ones on average in eight semiconductors, though in wide gaps it came out deep where a shallow state is also seen."}, "notes": ["Charges from +1 to −1 were calculated, in a supercell of 80 atoms whose images lie 10.5 Å apart. There, at one mean-value k-point, away from Γ, VASP relaxed eleven defect structures with PBEsol, and then, with r²SCAN, the best at each charge that the defect held. A relaxation stops, often at its first step in the second functional, once it is predicted to gain under 4 meV more in the first or 8 meV in the second, and that gain is counted. One that runs out of steps may have up to 50 meV left. The size correction (after Kumagai and Oba) uses a static permittivity of 12.7 to 12.9 by axis.", "Only its likeliest places were calculated, so a lower one may have been missed. Only the nearest neighbours are listed, so longer bonds may be left out.", "The remaining notes are on the crystal's structure and ground state.", "The gap in r²SCAN is typically 20 to 30% too narrow, by our tests."], "caution": "Some of these results are doubtful; see the notes after them.", "structure": {"cell": {"a": 14.913, "b": 10.548, "c": 10.543, "beta": 134.99}, "sites": [["Lu", "2a", 0, 0, 0], ["Lu", "2a", 0, 0.498, 0], ["Lu", "4c", 0.249, 0.2819, 0.2166], ["Y", "2b", 0, 0.0636, 0.5], ["Y", "2b", 0, 0.5656, 0.5], ["Y", "4c", 0.0009, 0.2808, 0.2478], ["Y", "4c", 0.0005, 0.7827, 0.7504], ["Y", "4c", 0.2174, 0.5319, 0.4671], ["Y", "4c", 0.2187, 0.0319, 0.969], ["Y", "4c", 0.249, 0.7819, 0.2809], ["O", "4c", 0.0959, 0.6501, 0.2038], ["O", "4c", 0.0981, 0.4119, 0.4879], ["O", "4c", 0.0995, 0.1517, 0.995], ["O", "4c", 0.1017, 0.9104, 0.7087], ["O", "4c", 0.128, 0.9249, 0.2778], ["O", "4c", 0.1285, 0.423, 0.9793], ["O", "4c", 0.1301, 0.1409, 0.4787], ["O", "4c", 0.1305, 0.6427, 0.7814], ["O", "4c", 0.1395, 0.8818, 0.0202], ["O", "4c", 0.1409, 0.1842, 0.7626], ["O", "4c", 0.1417, 0.3798, 0.2587], ["O", "4c", 0.1432, 0.6863, 0.5239]], "relaxed_in": "r²SCAN", "starting_structure": "a guess, made by putting other elements into another crystal's structure, and relaxing or resizing it with learned potentials"}, "values": {"host_band_gap_eV": 5.59, "stable_charges": [1, -1], "transition_levels": [{"charges": "+1/-1", "above_valence_band_eV": 3.41, "below_conduction_band_eV": 2.19}]}, "ground_state": {"method": "r²SCAN", "program": "our DFT code", "energy_above_hull_meV_per_atom": 2, "magnetic_order": "none"}, "notes_on_the_results": {"notes": ["VASP then ran HSE06 on three of the defect's structures and on the perfect cell, with the atoms held. Those are the states that were stable in r²SCAN or might become so, and the hybrid hasn't tested any other charge. The valence-band top is the perfect cell's highest level, moved by r²SCAN's step from its k-point to the true top, and the gap of 5.6 eV is HSE06's by our DFT code.", "As the Fermi level rises through the gap, the defect's charge goes from +1 to −1. (+1/−1) lies 3.41 eV above the valence-band top and 2.19 eV below the conduction-band bottom. It takes more than one electron at once (negative U), and there the charge 0 lies 1.67 eV higher.", "Counting from the valence-band top, the study from r²SCAN's energies, in the same gap, has (+1/−1) at 3.32 eV.", "At a charge of +1, it has 1 O at 1.01 Å. At a charge of −1, it has 4 Y at 2.28 to 2.31 Å and 6 O at 2.52 to 2.58 Å.", "HSE06 often makes so wide a gap too narrow, by a few tenths of an eV or, in the widest, by over 2 eV, so levels may lie further from one edge or both than is given, and one just inside the true gap may be missed."]}, "run_times": {"this_property": ["Our DFT code, r²SCAN single point (40 atoms, 24 k-points): 16 s on 16 vCPUs (AMD EPYC).", "Our DFT code, HSE06 single point with band energies (40 atoms, 2×2×2 k-mesh, bands at 2 k-points): 5.1 min on 16 vCPUs (AMD EPYC).", "Our DFT code, r²SCAN single point with band energies (40 atoms, 32 k-points, bands at 4 k-points): 25 s on 16 vCPUs (AMD EPYC).", "Our DFT code, r²SCAN DFPT Γ-point phonons, permittivity and Born charges with their ground state (40 atoms, 24 k-points, further k-points of its own for the field's response): 5.0 min on 16 vCPUs (AMD EPYC).", "pydefect, finite-size charge corrections, 13 runs: 2 to 3 s each on 4 vCPUs (Intel Xeon), summing to 27 s.", "Its runs, timed or not, include those on the perfect crystal, and the semilocal search for the defect's structures."]}}